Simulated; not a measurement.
{"formula": "TaFeIr2", "space_group": "P4/mmm", "property": "Bader charges", "method": {"name": "r²SCAN, with Bader's analysis of the density", "program": "our DFT code", "known_error": "In our tests on over 100 crystals, our DFT code's and VASP's mean charges of an element differed by 0.01 e in the median, and by about 0.3 e at most, in perchlorates, where our DFT code's match a calculation with all the electrons."}, "notes": ["A Bader charge is not an oxidation state: in a salt it's usually smaller, and in an alloy it also counts how the atoms share the space.", "Our own script averages the atoms' charges, and gives any maximum of the density on a bond between two like atoms of a non-metal or metalloid to those atoms.", "Electrons between the atoms, as in an electride, count as an atom's unless the density has a maximum there.", "The values leave out spin–orbit coupling.", "The remaining notes are on the crystal's structure and ground state.", "r²SCAN puts the magnetic metals Cr, Fe and Co too low in energy beside many of their compounds, so one that has been made can seem unstable, most of all where that element is among its competing phases.", "r²SCAN can give a metal moments that are too large, or that the real one lacks, and can choose the wrong order."], "values": {"mean_charges_e": {"Ta": 1.63, "Fe": 0.45, "Ir": -1.04}, "mean_basin_volumes_Å3": {"Ta": 11.7, "Fe": 10.4, "Ir": 17.8}}, "structure": {"cell": {"a": 3.955, "c": 3.686}, "sites": [["Ta", "1a", 0, 0, 0], ["Fe", "1c", 0.5, 0.5, 0], ["Ir", "2e", 0, 0.5, 0.5]], "relaxed_in": "r²SCAN", "starting_structure": "a calculated one from the Alexandria database"}, "ground_state": {"method": "r²SCAN", "program": "our DFT code", "energy_above_hull_meV_per_atom": 18, "magnetic_order": "antiferromagnetic"}, "run_times": {"this_property": ["Our DFT code, r²SCAN single point with Bader charges (8 atoms, 784 k-points, spin-polarised): 84 s on 4 vCPUs (AMD EPYC)."]}}